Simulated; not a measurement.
{"formula": "YGa2Al", "space_group": "P4/mmm", "property": "relaxed structure and formation energy", "method": {"name": "r²SCAN", "program": "dft", "known_error": "On alloys and other crystals with few anions or none in our tests, it missed measured formation enthalpies by 0.05 eV per atom and volumes by 1.5% on average. Its competing phases and elements may have used any of our builds. Put on one zero, their energies agreed within 0.13 meV per atom in nine of ten, but about one magnetic run in fifty ended in another state."}, "notes": ["A learned potential took the relaxation's first steps, and DFT finished it. No distortion of lower symmetry was looked for, except any that an order of spins or orbitals brings, so the crystal may be unstable against one.", "The hull is built from a list of measured and predicted phases of these elements, in the same method. Most of those were relaxed by a learned potential and then loosely by DFT, which in a few left the potential's cell as it was.", "In our tests the cohesive energies of 22 transition metals missed by 0.4 eV per atom on average, and a compound carries its elements' errors in proportion.", "The states at the Fermi level are averaged over about 0.1 eV.", "The formation energy is relative to hcp Y (ferromagnetic in r²SCAN, unlike the real metal; the moments lower that metal by about 40 meV per Y atom), α-Ga and fcc Al.", "Our list of phases has no other structure of this formula, so none was compared."], "structure": {"cell": {"a": 4.276, "c": 4.171}, "sites": [["Y", "1a", 0, 0, 0], ["Ga", "2e", 0, 0.5, 0.5], ["Al", "1c", 0.5, 0.5, 0]], "relaxed_in": "r²SCAN", "before_relaxation": {"source": "a calculated one from the Alexandria database", "space_group": "P4/mmm", "cell": {"a": 4.307, "c": 4.204}, "sites": [["Y", "1a", 0, 0, 0], ["Ga", "2e", 0, 0.5, 0.5], ["Al", "1c", 0.5, 0.5, 0]]}}, "values": {"formation_energy_eV_per_atom": -0.496, "energy_above_hull_meV_per_atom": 84, "cohesive_energy_eV_per_atom": 3.84, "band_gap_eV": 0.0, "states_at_fermi_level_per_eV_per_atom": 0.4, "unenhanced_sommerfeld_coefficient_mJ_per_K2_per_mol_of_atoms": 0.94, "density_g_per_cm3": 5.56, "volume_Å3_per_atom": 19.06, "magnetic_order": "none", "dimensions_of_bonding": 3, "is_polar": false, "nearest_neighbours_Å": {"Ga–Al": 2.99, "Y–Ga": 2.99}, "neighbours": {"Y": "8 Ga at 2.99 Å and 4 Al at 3.02 Å [cuboctahedron]", "Ga": "4 Y at 2.99 Å, 4 Al at 2.99 Å and 4 Ga at 3.02 Å [cuboctahedron]", "Al": "8 Ga at 2.99 Å and 4 Y at 3.02 Å [cuboctahedron]"}, "lowest_mixture_of_other_formulas": [{"formula": "YGa2", "space_group": "P6/mmm", "share_of_atoms": 0.75, "formation_energy_eV_per_atom": -0.773, "structure_is_from": "the Materials Project"}, {"formula": "Al", "share_of_atoms": 0.25}], "energy_above_that_mixture_meV_per_atom": 84}, "notes_on_the_results": {"notes": ["No lower state came from starting with parallel or opposed spins."]}, "run_times": {"relaxation_and_ground_state": ["The learned potential PET-MAD, first guess at the structure, which DFT may not use (4 atoms): 13 s on 4 vCPUs (AMD EPYC).", "r²SCAN single point, 9 runs: from 6 s (4 atoms, 384 k-points, light settings) to 13 s (8 atoms, 192 k-points, spin-polarised, light settings) on 4 vCPUs (AMD EPYC), summing to 81 s.", "r²SCAN relaxation (4 atoms, 490 k-points, 4 steps): 10 s on 4 vCPUs (AMD EPYC).", "r²SCAN relaxation (4 atoms, 2,662 k-points, 5 steps): 10 s on 16 vCPUs (AMD EPYC).", "r²SCAN single point with band energies (4 atoms, 588 k-points, bands at 270 k-points): 9 s on 4 vCPUs (AMD EPYC).", "Together these used 10 vCPU-minutes."]}}